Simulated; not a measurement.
{"formula": "Bi2O(SeO4)2", "space_group": "P-1", "property": "spin–orbit splittings at the band edges", "method": {"name": "r²SCAN with spin–orbit coupling", "program": "dft", "known_error": "In our tests on 11 semiconductors with no atom heavier than tellurium, r²SCAN's split-off energies were typically 5% under the measured ones (in Carrier and Wei, arXiv:cond-mat/0403409), while its gaps are usually too narrow, and its spin splittings have had only one test against measurement (Sakano et al., arXiv:1205.3005)."}, "notes": ["The bands, and so the gap, were made self-consistent with spin–orbit coupling, with no atom moved.", "The crystal has an inversion, which with time reversal keeps every level twofold, so no band's spins are split.", "Coordinates of k are in the reciprocal axes of the conventional cell.", "The remaining notes are on the crystal's structure and ground state.", "With spin–orbit coupling a gap in r²SCAN is usually too narrow, so it needn't be nearer the real one than the gap without."], "caution": "The crystal's structure or ground state is in some doubt; see the notes after the results.", "values": {"r²SCAN_gap_without_the_coupling_eV": 3.69, "r²SCAN_gap_with_the_coupling_eV": 3.26, "valence_top_at": "zone-boundary point k = (0.5, 0, 0)", "conduction_bottom_at": "zone-boundary point k = (0.5, 0.5, 0.5)", "valence_spin_splitting_meV": 0, "valence_spin_splitting_coefficient_α_eV_Å": 0, "conduction_spin_splitting_meV": 0, "conduction_spin_splitting_coefficient_α_eV_Å": 0}, "structure": {"cell": {"a": 6.997, "b": 11.549, "c": 14.632, "alpha": 79.22, "beta": 87.87, "gamma": 89.88}, "sites": [["Bi", "2i", 0.1557, 0.0075, 0.365], ["Bi", "2i", 0.1727, 0.4569, 0.8452], ["Bi", "2i", 0.2288, 0.1428, 0.8688], ["Bi", "2i", 0.2423, 0.3713, 0.6267], ["Bi", "2i", 0.3094, 0.2686, 0.0857], ["Bi", "2i", 0.3233, 0.6967, 0.6263], ["Se", "2i", 0.1861, 0.8182, 0.8125], ["Se", "2i", 0.196, 0.3191, 0.3291], ["Se", "2i", 0.259, 0.6621, 0.3993], ["Se", "2i", 0.2629, 0.9465, 0.1146], ["Se", "2i", 0.3185, 0.5771, 0.0795], ["Se", "2i", 0.3374, 0.0902, 0.5831], ["O", "2i", 0.0162, 0.7774, 0.8929], ["O", "2i", 0.0253, 0.3006, 0.4105], ["O", "2i", 0.0871, 0.5857, 0.3651], ["O", "2i", 0.0891, 0.887, 0.0673], ["O", "2i", 0.1007, 0.8711, 0.7082], ["O", "2i", 0.121, 0.3782, 0.2268], ["O", "2i", 0.145, 0.6307, 0.1359], ["O", "2i", 0.1787, 0.9876, 0.2108], ["O", "2i", 0.1769, 0.0206, 0.5299], ["O", "2i", 0.1804, 0.7928, 0.4112], ["O", "2i", 0.194, 0.3088, 0.7719], ["O", "2i", 0.2175, 0.1342, 0.6695], ["O", "2i", 0.23, 0.4634, 0.0362], ["O", "2i", 0.2348, 0.2813, 0.947], ["O", "2i", 0.2495, 0.5234, 0.6905], ["O", "2i", 0.2917, 0.1883, 0.3181], ["O", "2i", 0.3093, 0.701, 0.7914], ["O", "2i", 0.323, 0.5911, 0.5038], ["O", "2i", 0.3308, 0.9101, 0.8462], ["O", "2i", 0.3316, 0.0685, 0.0417], ["O", "2i", 0.379, 0.3924, 0.3588], ["O", "2i", 0.3912, 0.674, 0.988], ["O", "2i", 0.4211, 0.2063, 0.5125], ["O", "2i", 0.4356, 0.8512, 0.1385], ["O", "2i", 0.4436, 0.6715, 0.3259], ["O", "2i", 0.4915, 0.5243, 0.1476], ["O", "2i", 0.4931, 0.0043, 0.3791]], "relaxed_in": "r²SCAN", "starting_structure": "a guess, made by putting other elements into another crystal's structure, and relaxing or resizing it with learned potentials"}, "ground_state": {"method": "r²SCAN", "program": "dft", "energy_above_hull_meV_per_atom": 0, "magnetic_order": "none"}, "notes_on_the_results": {"notes": ["Without the coupling, neither edge is a threefold level that lies clear of the other bands, so no split-off energy is given.", "The remaining notes are on the crystal's structure and ground state.", "The ground state's band edges weren't searched for again with spin–orbit coupling, so its gap with that may be too wide.", "Without spin–orbit coupling, a wide gap in r²SCAN of an oxide of Bi is typically within about 10% of the measured edge of absorption."]}, "run_times": {"this_property": ["r²SCAN+SOC single point with band energies (78 atoms, 12 k-points, with a search for the band edges over many further k-points): 2.2 min on 16 vCPUs (AMD EPYC)."]}}